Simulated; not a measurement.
{"formula": "Ni5Zn4Al", "space_group": "P4/mmm", "property": "plasma frequency and Fermi velocity", "method": {"name": "r²SCAN", "program": "The DFT code and BoltzTraP2 26.3.1", "known_error": "In our tests on 28 metals, its plasma frequencies missed the measured ones by 13% in the median and were mostly too high, most of all in the magnets Fe and FeSn, at 1.7 and 2.6 times the measured."}, "notes": ["BoltzTraP2 interpolated the bands from 180 irreducible k-points. The sums over the Fermi surface are at 300 K, without spin–orbit coupling. The plasma frequency is Drude's, unscreened. All electrons are taken to have one mean free path λ, which isn't calculated. Correlations that make electrons heavier are left out."], "structure": {"cell": {"a": 2.716, "c": 15.744}, "sites": [["Ni", "1a", 0, 0, 0], ["Ni", "2g", 0, 0, 0.2002], ["Ni", "2g", 0, 0, 0.4028], ["Zn", "2h", 0.5, 0.5, 0.0999], ["Zn", "2h", 0.5, 0.5, 0.2999], ["Al", "1d", 0.5, 0.5, 0.5]], "relaxed_in": "r²SCAN", "starting_structure": "a calculated one from the Alexandria database"}, "values": {"plasma_frequency_eV": 5.81, "rms_fermi_velocity_1e5_m_per_s": 6.26, "resistivity_times_mean_free_path_1e-16_ohm_m2": 10.5, "lowest_plasma_frequency_eV": 4.84, "highest_plasma_frequency_eV": 7.39, "resistivity_times_mean_free_path_along_best_axis_1e-16_ohm_m2": 7.7, "resistivity_times_mean_free_path_along_worst_axis_1e-16_ohm_m2": 12.8}, "ground_state": {"method": "r²SCAN", "program": "dft", "energy_above_hull_meV_per_atom": 3, "magnetic_order": "none"}, "notes_on_the_results": {"notes": ["The plasma frequency is 4.84 eV in the ab plane and 7.39 along c, with a root mean square of 5.81. On their own k-mesh, these sums have 0.38 states per eV and atom at the Fermi level.", "The resistivity times λ is 12.8 × 10⁻¹⁶ Ω m² in the ab plane and 7.70 along c, with a harmonic mean of 10.5."]}, "run_times": {"this_property": ["r²SCAN single point with band energies (10 atoms, 392 k-points, bands at 77 k-points): 17 s on 4 vCPUs (AMD EPYC).", "r²SCAN single point with band energies, 2 runs (10 atoms, 392 k-points): 7 s (bands at 180 k-points) and 14 s (bands at 320 k-points) on 16 vCPUs (AMD EPYC).", "BoltzTraP2, band interpolation and Boltzmann transport, 2 runs (10 atoms, 13 bands): 15 s (180 irreducible k-points) and 16 s (77 irreducible k-points) on 4 vCPUs (AMD EPYC).", "Together these used 8.8 vCPU-minutes."]}}